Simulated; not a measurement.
{"formula": "NbMnRuSn", "space_group": "F-43m", "property": "band gap", "method": {"name": "HSE06, without phonons or spin–orbit coupling", "program": "dft", "known_error": "In our tests HSE06 closed several narrow gaps, of up to 0.3 eV, and an optical one of 0.75 eV. A zero can also be false where the real crystal has a lower symmetry."}, "notes": ["The remaining notes are on the crystal's structure and ground state.", "r²SCAN can give a metal moments that are too large, or that the real one lacks, and can choose the wrong order."], "caution": "The crystal's structure or ground state is in some doubt; see the notes after the results.", "values": {"band_gap_eV": 0.0}, "structure": {"cell": {"a": 6.374}, "sites": [["Nb", "4a", 0, 0, 0], ["Mn", "4c", 0.25, 0.25, 0.25], ["Ru", "4d", 0.75, 0.75, 0.75], ["Sn", "4b", 0.5, 0.5, 0.5]], "relaxed_in": "r²SCAN", "starting_structure": "a calculated one from the Open Quantum Materials Database"}, "ground_state": {"method": "r²SCAN", "program": "dft", "energy_above_hull_meV_per_atom": 83, "band_gap_eV": 0.0, "band_gap_with_spin_orbit_eV": 0.0, "magnetic_order": "antiferromagnetic"}, "notes_on_the_results": {"notes": ["The remaining notes are on the crystal's structure and ground state.", "In its magnetic order, a distortion strains the crystal by up to 0.4%, which is averaged out in the structure that is given."]}, "run_times": {"this_property": ["HSE06 single point with band energies (8 atoms, 108 k-points, bands at 10 k-points, spin-polarised): 46 s on 16 vCPUs (AMD EPYC).", "HSE06 single point (8 atoms, 108 k-points, spin-polarised): 27 s on 16 vCPUs (AMD EPYC).", "Together these used 19 vCPU-minutes."]}}